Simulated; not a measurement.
{"formula": "Mg2PdSi", "space_group": "R3m", "property": "electric field gradients and quadrupole couplings", "method": {"name": "r²SCAN", "program": "our DFT code", "known_error": "In our tests on 74 crystals, 83 quadrupole couplings of various elements lay typically 10% from the measured ones, and within 25% four times in five, though small ones can be far off."}, "notes": ["The gradients are for atoms at rest. Vzz is the tensor's principal value of largest size. A coupling is the size of eQVzz/h, for the isotope's tabulated quadrupole moment Q (Stone, IAEA, INDC(NDS)-0833, 2021). A site's number counts its element's sites in the structure's order.", "The gradient at Pd is what is left of large parts that cancel. In our repeats of gradients over 0.3 × 10²¹ V/m² that passed our other checks, our DFT code's and VASP's sizes differed by over a quarter at 3 of 36 sites of Pd and 12 of 55 of Pt."], "caution": "Some of these results are doubtful; see the notes after them.", "values": {"sites": {"Mg1": {"Vzz_1e21_V_per_m2": 0.51, "asymmetry": 0.0, "Vzz_axis": "along c (along its bonds to Mg and Si)", "isotope": "25Mg", "quadrupole_coupling_size_MHz": 2.44, "highest_NQR_line_MHz": 0.733}, "Mg2": {"Vzz_1e21_V_per_m2": -0.3, "asymmetry": 0.0, "Vzz_axis": "along c (along its bonds to Mg and Pd)", "isotope": "25Mg", "quadrupole_coupling_size_MHz": 1.46, "highest_NQR_line_MHz": 0.439}, "Pd": {"Vzz_1e21_V_per_m2": 9.56, "asymmetry": 0.0, "isotope": "105Pd", "quadrupole_coupling_size_MHz": 152, "highest_NQR_line_MHz": 45.7}, "Si": {"Vzz_1e21_V_per_m2": 3.2, "asymmetry": 0.0}}}, "structure": {"cell": {"a": 4.279, "c": 13.334}, "sites": [["Mg", "3a", 0, 0, 0], ["Mg", "3a", 0, 0, 0.2125], ["Pd", "3a", 0, 0, 0.4238], ["Si", "3a", 0, 0, 0.7812]], "relaxed_in": "r²SCAN", "starting_structure": "a calculated one from the Alexandria database"}, "ground_state": {"method": "r²SCAN", "program": "our DFT code", "energy_above_hull_meV_per_atom": 51, "magnetic_order": "none"}, "notes_on_the_results": {"notes": ["At Pd and Si, a coarser mesh of k-points may change the gradient by up to a quarter, or by 0.04 × 10²¹ V/m² where it is small.", "The remaining notes are on the crystal's structure and ground state.", "Another structure of this formula, one built by analogy with a form of Mg₂PtSi, in space group P6_3/mmc, lies 12 meV per atom below the crystal."]}, "run_times": {"this_property": ["Our DFT code, r²SCAN single point with electric field gradients, 2 runs (4 atoms): 14 s (6,400 k-points) and 17 s (15,680 k-points) on 16 vCPUs."]}}